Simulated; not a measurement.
{"formula": "Sr3TiRuO7", "space_group": "I4mm", "property": "surface energy and work function", "of": {"face": "(1 0 3)", "terminations": ["O, with TiO at 0.98 Å beneath it as cut", "O, with Sr at 0.31 Å and RuO at 1.01 Å beneath it as cut"]}, "method": {"name": "r²SCAN on a slab", "program": "dft", "known_error": "In our r²SCAN tests on four faces of Fe and Ni, work functions were 0.25 to 1.0 eV too low, and Fe's mean surface energy matched measurement; other magnets' are untested."}, "notes": ["The slab was started in the crystal's magnetic order, and no other was tried at the face.", "The surface stress is rough: in our test on one face of a metal, it went from 0.8 to 1.9 N/m with the mesh and the thickness.", "The moments are sizes, for each element's outermost atoms, however deep those lie. Each is within a sphere whose radius is about 0.4 of its atom's shortest bond, so a change in that bond at the face changes the value by that alone.", "The cut isn't flat, but goes round some atoms.", "The cut breaks 30.4 Sr–O (2.44 to 2.79 Å), 2.2 Ru–O (1.95 Å) and 2.2 Ti–O (1.95 Å) bonds per nm², for the two new faces together.", "The slab's two sides differ, so its energy and stress are their means, and any pair of numbers is in the order of the terminations.", "The slab is bare and stoichiometric. A learned potential (PET-OMat) chose its cut and starting positions, from which r²SCAN relaxed it, with its middle held. A reconstruction may have been missed, and no other thickness was tried.", "The remaining notes are on the crystal's structure and ground state.", "Without a U, r²SCAN can turn an insulating oxide or halide with moments into a metal.", "r²SCAN can give a metal moments that are too large, or that the real one lacks, and can choose the wrong order."], "caution": "The crystal's structure or ground state is in some doubt; see the notes after the results.", "values": {"mean_surface_energy_J_per_m2": 1.46, "work_function_eV": [4.57, 2.71], "mean_tensile_surface_stress_averaged_over_directions_N_per_m": 0.1, "outer_atoms_move_out_from_slab_middle_A": [{"O": -0.33}, {"O": -0.25}], "moment_within_spheres_of_topmost_atoms_μB": [{"Ru": 1.35}, {"Ru": 1.5}], "their_moment_within_spheres_in_the_crystal_μB": [{"Ru": 1.1}, {"Ru": 1.1}]}, "structure": {"cell": {"a": 3.906, "c": 20.438}, "sites": [["Sr", "2a", 0, 0, 0], ["Sr", "2a", 0, 0, 0.1831], ["Sr", "2a", 0, 0, 0.3695], ["Ti", "2a", 0, 0, 0.5864], ["Ru", "2a", 0, 0, 0.7816], ["O", "2a", 0, 0, 0.491], ["O", "2a", 0, 0, 0.6829], ["O", "2a", 0, 0, 0.8806], ["O", "4b", 0, 0.5, 0.0878], ["O", "4b", 0, 0.5, 0.2806]], "relaxed_in": "r²SCAN", "starting_structure": "a calculated one from the Materials Project", "slab": {"atoms": 48, "thickness_A": 13.6, "surface_cell": {"a": 3.91, "b": 11.94, "gamma": 99.4}}}, "ground_state": {"method": "r²SCAN", "program": "dft", "energy_above_hull_meV_per_atom": 6, "magnetic_order": "ferromagnetic", "kind_of_order_is_decided_in_this_method": false}, "notes_on_the_results": {"notes": ["Another cut of this face gives 1.49 J/m², as the mean of its two sides.", "The remaining notes are on the crystal's structure and ground state.", "The magnetic order is undecided, since the lowest states are too close to rank with confidence.", "The Ru ions lie on a symmetry axis and, by a rough count from the net moment, may have their d level partly filled, and no run started from a Jahn–Teller distortion that alternates from ion to ion. So r²SCAN could have missed a gap that needs such a distortion, or an order of the orbitals or charges.", "The ground state leaves out spin–orbit coupling, which is strong on Ru, and can change or remove the moments, and with them the order and any gap."]}, "run_times": {"this_property": ["The learned potential PET-OMat, first guess at the structure, which DFT may not use (12 atoms): 7 s on 4 vCPUs (AMD EPYC).", "The learned potential PET-OMat, screening and relaxations of candidate slabs, 4 runs: from 1.9 min (at most 168 atoms, 1 face) to 4.9 min (at most 96 atoms, 13 faces) on 16 vCPUs (AMD EPYC), summing to 11 min.", "r²SCAN relaxation in a fixed cell, 6 runs (spin-polarised, cell with vacuum): from 30 s (12 atoms, 100 k-points, 5 steps) to 18 min (48 atoms, 40 k-points, 7 steps) on 16 vCPUs, summing to 44 min.", "r²SCAN single point, 10 runs (spin-polarised): from 28 s (12 atoms, 196 k-points, cell with vacuum) to 13 min (48 atoms, 70 k-points, cell with vacuum) on 16 vCPUs, summing to 59 min.", "Together these used 30 vCPU-hours.", "These runs were for 6 cuts of its faces together."]}}